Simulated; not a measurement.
{"series": "Permittivity and gap: rutile TiO₂ with n times 1 Dy for Ti and 1 interstitial H, in the lowest arrangement found, stress-free", "what_changes": "the share", "about": "These values are gathered from the members' own records, and the series may have further members that aren't given here. A pair of members is compared in the methods that have both. The methods disagree on it if two put it in opposite orders, each by more than any stated margin, and it's otherwise too close to tell if one is within that margin. Signs are counted likewise. A percentage is null where the mean size is within the margin. Agreement between methods doesn't show that they're right.", "quantities": [{"quantity": "1000 over the mean static permittivity", "methods_and_checks": [{"for": ["n = 0"], "about": "DFT in VASP at 0 K, in small ordered cells, from structures that the learned potential PET-MAD proposed. Each functional has its own relaxations. A ferroelectric cell's permittivity is that of one frozen domain. So a dopant or strain that makes it more polar can lower it here, and yet raise it at room temperature, by bringing the Curie point nearer. No such permittivity has a check against measurements. Of the checks against measurements that bear on such cells, r²SCAN+rVV10 passed 1 and missed 2, as the members' records say. Undoped rutile TiO₂ is much too soft here. Its permittivity in r²SCAN+rVV10 is about 270 along a and 440 along c, against a measured 90 and 167 at room temperature, and 115 and 251 at 4 K (Samara and Peercy). So it probably turns polar too readily with strain or dopants. In PBEsol even the stress-free crystal distorts, by its vibration at (½, ½, ¼), which the real one doesn't."}, {"for": ["n = 1 in 16 formula units, Ti₁₅DyHO₃₂", "n = 1 in 8 formula units, Ti₇DyHO₁₆"], "about": "DFT in VASP at 0 K, in small ordered cells, from structures that the learned potential PET-MAD proposed. Each functional has its own relaxations. A ferroelectric cell's permittivity is that of one frozen domain. So a dopant or strain that makes it more polar can lower it here, and yet raise it at room temperature, by bringing the Curie point nearer. No such permittivity has a check against measurements. Of the checks against measurements that bear on such cells, r²SCAN+rVV10 passed 1 and missed 3, as the members' records say. It missed the check of changes with doping and alloying. A doped cell is one arrangement in one shape of cell, either of which can decide the sign of a change. Undoped rutile TiO₂ is much too soft here. Its permittivity in r²SCAN+rVV10 is about 270 along a and 440 along c, against a measured 90 and 167 at room temperature, and 115 and 251 at 4 K (Samara and Peercy). So it probably turns polar too readily with strain or dopants. In PBEsol even the stress-free crystal distorts, by its vibration at (½, ½, ¼), which the real one doesn't."}], "members": [{"member": "n = 0", "note": "Its own record lists a doubt.", "r²SCAN+rVV10": 3.1, "PBEsol": 2.1, "LDA": 4.1}, {"member": "n = 1 in 16 formula units, Ti₁₅DyHO₃₂", "note": "By formal charges, its ions' shifts give a polarisation in µC/cm² of 7.4 in r²SCAN+rVV10, 10.1 in PBEsol and 7.2 in the LDA. Its own record lists a doubt.", "r²SCAN+rVV10": 4.6, "PBEsol": 4.3, "LDA": 5.9}, {"member": "n = 1 in 8 formula units, Ti₇DyHO₁₆", "note": "By formal charges, its ions' shifts give a polarisation in µC/cm² of 16.6 in r²SCAN+rVV10, 17.6 in PBEsol and 14.8 in the LDA. Its own record lists a doubt.", "r²SCAN+rVV10": 14.9, "PBEsol": 14.6, "LDA": 15.3}], "agreement": {"margin": 0.4, "all methods": {"on_each_member's_sign": {"agree": 3, "disagree": 0}, "on_each_pair's_order": {"agree": 3, "disagree": 0}}, "PBEsol against r²SCAN+rVV10": {"on_each_member's_sign": {"agree": 3, "disagree": 0}, "on_each_pair's_order": {"agree": 3, "disagree": 0}, "mean_difference": -0.533, "mean_absolute_difference_as_percent_of_the_mean_size": 7.1, "mean_absolute_difference_in_changes_between_members_as_percent_of_their_mean_size": 5.9}, "LDA against r²SCAN+rVV10": {"on_each_member's_sign": {"agree": 3, "disagree": 0}, "on_each_pair's_order": {"agree": 3, "disagree": 0}, "mean_difference": 0.9, "mean_absolute_difference_as_percent_of_the_mean_size": 11.9, "mean_absolute_difference_in_changes_between_members_as_percent_of_their_mean_size": 7.6}}}, {"quantity": "the permittivity between fields of ±1 MV/cm along the most polarisable axis", "methods_and_checks": [{"for": ["n = 0"], "about": "DFT in VASP at 0 K, in small ordered cells, from structures that the learned potential PET-MAD proposed. Each functional has its own relaxations. Of the checks against measurements that bear on such cells, r²SCAN+rVV10 passed none and missed 1, as the members' records say."}, {"for": ["n = 1 in 16 formula units, Ti₁₅DyHO₃₂", "n = 1 in 8 formula units, Ti₇DyHO₁₆"], "about": "DFT in VASP at 0 K, in small ordered cells, from structures that the learned potential PET-MAD proposed. Each functional has its own relaxations. Of the checks against measurements that bear on such cells, r²SCAN+rVV10 passed none and missed 1, as the members' records say. A doped cell is one arrangement in one shape of cell, either of which can decide the sign of a change."}], "members": [{"member": "n = 0", "note": "Its own record lists a doubt.", "r²SCAN+rVV10": 304.0, "PBEsol": 415.0, "LDA": 272.0}, {"member": "n = 1 in 16 formula units, Ti₁₅DyHO₃₂", "note": "The field switches it in r²SCAN+rVV10 and PBEsol. Its own record lists a doubt.", "r²SCAN+rVV10": 267.0, "PBEsol": 336.0, "LDA": 223.0}, {"member": "n = 1 in 8 formula units, Ti₇DyHO₁₆", "note": "Its own record lists a doubt.", "r²SCAN+rVV10": 71.5, "PBEsol": 76.2, "LDA": 74.0}], "agreement": {"margin": 8.2, "all methods": {"on_each_member's_sign": {"agree": 3, "disagree": 0}, "on_each_pair's_order": {"agree": 3, "disagree": 0}}, "PBEsol against r²SCAN+rVV10": {"on_each_member's_sign": {"agree": 3, "disagree": 0}, "on_each_pair's_order": {"agree": 3, "disagree": 0}, "mean_difference": 61.6, "mean_absolute_difference_as_percent_of_the_mean_size": 28.7, "mean_absolute_difference_in_changes_between_members_as_percent_of_their_mean_size": 45.7}, "LDA against r²SCAN+rVV10": {"on_each_member's_sign": {"agree": 3, "disagree": 0}, "on_each_pair's_order": {"agree": 3, "disagree": 0}, "mean_difference": -24.5, "mean_absolute_difference_as_percent_of_the_mean_size": 12.2, "mean_absolute_difference_in_changes_between_members_as_percent_of_their_mean_size": 20.0}}}, {"quantity": "the gap, in eV", "methods_and_checks": [{"for": ["n = 0"], "about": "DFT in VASP at 0 K, in small ordered cells, from structures that the learned potential PET-MAD proposed. Each functional has its own relaxations, but for the hybrids and any G₀W₀, which are on the r²SCAN+rVV10 structures. Of the checks against measurements that bear on such cells, HSE06 passed 1 and missed none, as the members' records say."}, {"for": ["n = 1 in 16 formula units, Ti₁₅DyHO₃₂", "n = 1 in 8 formula units, Ti₇DyHO₁₆"], "about": "DFT in VASP at 0 K, in small ordered cells, from structures that the learned potential PET-MAD proposed. Each functional has its own relaxations, but for the hybrids and any G₀W₀, which are on the r²SCAN+rVV10 structures. Of the checks against measurements that bear on such cells, HSE06 passed 1 and missed none, as the members' records say. A doped cell is one arrangement in one shape of cell, either of which can decide the sign of a change."}], "members": [{"member": "n = 0", "note": "Its own record lists a doubt.", "r²SCAN+rVV10": 2.21, "PBEsol": 1.87, "LDA": 1.84, "HSE06": 3.4, "dielectric-dependent hybrid": 3.0, "G₀W₀": 3.56}, {"member": "n = 1 in 16 formula units, Ti₁₅DyHO₃₂", "note": "Its own record lists a doubt.", "r²SCAN+rVV10": 2.3, "PBEsol": 1.96, "LDA": 1.93, "HSE06": 3.49, "dielectric-dependent hybrid": 3.19}, {"member": "n = 1 in 8 formula units, Ti₇DyHO₁₆", "note": "Its own record lists a doubt.", "r²SCAN+rVV10": 2.61, "PBEsol": 2.27, "LDA": 2.21, "HSE06": 3.8, "dielectric-dependent hybrid": 3.63}], "agreement": {"margin": 0.02, "all methods": {"on_each_member's_sign": {"agree": 3, "disagree": 0}, "on_each_pair's_order": {"agree": 3, "disagree": 0}}, "PBEsol against r²SCAN+rVV10": {"on_each_member's_sign": {"agree": 3, "disagree": 0}, "on_each_pair's_order": {"agree": 3, "disagree": 0}, "mean_difference": -0.34, "mean_absolute_difference_as_percent_of_the_mean_size": 14.3, "mean_absolute_difference_in_changes_between_members_as_percent_of_their_mean_size": 0.0}, "LDA against r²SCAN+rVV10": {"on_each_member's_sign": {"agree": 3, "disagree": 0}, "on_each_pair's_order": {"agree": 3, "disagree": 0}, "mean_difference": -0.38, "mean_absolute_difference_as_percent_of_the_mean_size": 16.0, "mean_absolute_difference_in_changes_between_members_as_percent_of_their_mean_size": 7.5}, "HSE06 against r²SCAN+rVV10": {"on_each_member's_sign": {"agree": 3, "disagree": 0}, "on_each_pair's_order": {"agree": 3, "disagree": 0}, "mean_difference": 1.19, "mean_absolute_difference_as_percent_of_the_mean_size": 50.1, "mean_absolute_difference_in_changes_between_members_as_percent_of_their_mean_size": 0.0}, "dielectric-dependent hybrid against r²SCAN+rVV10": {"on_each_member's_sign": {"agree": 3, "disagree": 0}, "on_each_pair's_order": {"agree": 3, "disagree": 0}, "mean_difference": 0.9, "mean_absolute_difference_as_percent_of_the_mean_size": 37.9, "mean_absolute_difference_in_changes_between_members_as_percent_of_their_mean_size": 57.5}}}]}